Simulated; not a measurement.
{"formula": "Na3Dy2HoS6", "space_group": "C2/m", "property": "relaxed structure and formation energy", "method": {"name": "r²SCAN", "program": "our DFT code", "known_error": "On compounds of trivalent lanthanides with 4f in the core in our tests, it missed measured volumes by 1.5% and five formation enthalpies by 0.1 eV per atom on average. Its competing phases and elements may have used any of our builds. Put on one zero, their energies agreed within 0.13 meV per atom in nine of ten, but about one magnetic run in fifty ended in another state."}, "notes": ["A learned potential took the relaxation's first steps, and DFT finished it. No distortion of lower symmetry was looked for, except any that an order of spins or orbitals brings, so the crystal may be unstable against one.", "The hull is built from a list of measured and predicted phases of these elements, in the same method. Most of those were relaxed by a learned potential and then loosely by DFT, which in a few left the potential's cell as it was.", "A label such as Na1 counts that element's sites, in the structure's order.", "The formation energy is relative to bcc Na, hcp Dy (taken without spin, though weak 5d moments would lower that metal by about 20 meV per atom in r²SCAN with 4f frozen), hcp Ho (taken without spin, though weak 5d moments would lower that metal by about 20 meV per atom in r²SCAN with 4f frozen) and orthorhombic S₈.", "Our list of phases has no other structure of this formula, so none was compared.", "Dy and Ho are calculated as trivalent, with their 4f electrons held in the core, so those moments and levels are left out. Their PAW files are pslibrary's, regenerated with an added f projector that was set by agreement with VASP.", "Holding 4f in the core leaves false steps in formation energy from one lanthanide to the next. The energy above the hull mostly cancels these steps. A frozen 4f shell overstates the lanthanides' contraction. In our r²SCAN tests against measured cells, insulators' volumes were typically 2% too large with Pr or Nd and 1 to 2% too small with Dy to Tm, against 0.5% too large with Y, La or Lu.", "The gap in r²SCAN is usually too narrow, but the 4f levels that are left out, above all Pr's and Tb's, can really lie inside a wide gap, and make the real one narrower still."], "values": {"formation_energy_eV_per_atom": -2.15, "energy_above_hull_meV_per_atom": 0, "band_gap_eV": 2.67, "gap_is_direct": false, "least_direct_gap_eV": 3.03, "density_g_per_cm3": 4.62, "volume_Å3_per_atom": 22.49, "magnetic_order_without_4f_moments": "none", "dimensions_of_bonding": 3, "is_polar": false, "nearest_neighbours_Å": {"Ho–S": 2.73, "Dy–S": 2.74, "Na–S": 2.91}, "neighbours": {"Na1": "6 S (4 at 2.91 and 2 at 2.92 Å) [NaS₆ octahedron, angles 86 to 94°]", "Na2": "6 S (4 at 2.91 and 2 at 2.92 Å) [NaS₆ octahedron, angles 85 to 94°]", "Dy": "6 S at 2.74 Å [DyS₆ octahedron]", "Ho": "6 S at 2.73 Å [HoS₆ octahedron]", "S1": "1 Ho at 2.73 Å, 2 Dy at 2.74 Å and 3 Na (2 at 2.91 and 1 at 2.92 Å)", "S2": "1 Ho at 2.73 Å, 2 Dy at 2.74 Å and 3 Na (2 at 2.91 and 1 at 2.92 Å)"}, "shortest_distances_of_other_pairs_Å": {"Na–Na": 3.96, "Dy–Ho": 3.96, "Dy–Dy": 3.96}, "lowest_mixture_of_other_formulas": [{"formula": "NaDyS2", "space_group": "R-3m", "share_of_atoms": 0.667, "formation_energy_eV_per_atom": -2.148, "structure_is_from": "the Materials Project"}, {"formula": "NaHoS2", "space_group": "R-3m", "share_of_atoms": 0.333, "formation_energy_eV_per_atom": -2.152, "structure_is_from": "the Materials Project"}], "energy_above_that_mixture_meV_per_atom": 0}, "structure": {"cell": {"a": 6.863, "b": 11.888, "c": 7, "beta": 109.08}, "sites": [["Na", "2a", 0, 0, 0], ["Na", "4g", 0, 0.3333, 0], ["Dy", "4h", 0, 0.1666, 0.5], ["Ho", "2d", 0, 0.5, 0.5], ["S", "4i", 0.2438, 0, 0.7278], ["S", "8j", 0.2421, 0.3339, 0.7279]], "relaxed_in": "r²SCAN", "before_relaxation": {"source": "a calculated one from the Alexandria database", "space_group": "C2/m", "cell": {"a": 6.891, "b": 11.936, "c": 7.065, "beta": 108.97}, "sites": [["Na", "2a", 0, 0, 0], ["Na", "4g", 0, 0.3332, 0], ["Dy", "4h", 0, 0.1666, 0.5], ["Ho", "2d", 0, 0.5, 0.5], ["S", "4i", 0.2432, 0, 0.7262], ["S", "8j", 0.2416, 0.3339, 0.7264]]}}, "notes_on_the_results": {"notes": ["Through its 6 S, each Na shares edges with 6 Na, 4 Dy and 2 Ho, and corners with 4 Dy and 2 Ho. Through its 6 S, Dy shares edges with 6 Na, 3 Dy and 3 Ho, and corners with 6 Na. Through its 6 S, Ho shares edges with 6 Na and 6 Dy, and corners with 6 Na.", "No moments survive from a start with parallel spins.", "The band gap is indirect, from Γ to the zone-boundary point k = (0.5, 0.5, −0.5). The least direct gap lies at a point near k = (0, 0.85, 0). Here k is in the reciprocal axes of the conventional cell."]}, "run_times": {"relaxation_and_ground_state": ["The learned potential PET-OMat, first guess at the structure, which DFT may not use (12 atoms): 7 s on 4 vCPUs (Intel Xeon).", "Our DFT code, r²SCAN single point, 2 runs (12 atoms): 14 s (32 k-points, spin-polarised) and 27 s (160 k-points) on 4 vCPUs (Intel Xeon).", "Our DFT code, r²SCAN relaxation (12 atoms, 32 k-points, 6 steps): 17 s on 4 vCPUs (Intel Xeon).", "Our DFT code, r²SCAN single point with band energies (12 atoms, 36 k-points, bands at 64 k-points): 7 s on 16 vCPUs (Intel Xeon).", "Our DFT code, r²SCAN single point with band energies, 2 runs (12 atoms, 36 k-points): 11 s (bands at 18 k-points) and 13 s (bands at 8 k-points) on 4 vCPUs (Intel Xeon).", "Together these used 7.8 vCPU-minutes."]}}